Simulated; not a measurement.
{"formula": "EuSn2O2(OH)2", "space_group": "P2_1", "property": "band gap", "method": {"name": "HSE06, without phonons or spin–orbit coupling", "program": "our DFT code", "known_error": "In our tests on three rock-salt chalcogenides of divalent europium, HSE06's gap was 1 to 1.5 eV narrower than the measured one, and we have no test on its other compounds."}, "notes": ["Whether the gap is direct is judged in the zone of the magnetic cell, which is twice as large as the crystal's primitive cell and folds its bands.", "With divalent europium this gap depends on the code: VASP's is usually about 0.3 eV narrower than our DFT code's.", "HSE06 with spin–orbit coupling isn't set up here for magnets.", "Spin–orbit coupling, which is left out, may change this gap.", "The remaining notes are on the crystal's structure and ground state.", "r²SCAN can make the volume of a compound of divalent Eu 5% too small."], "caution": "The crystal's structure or ground state is in some doubt; see the notes after the results.", "structure": {"cell": {"a": 6.813, "b": 5.589, "c": 7.189, "beta": 105.41}, "sites": [["Eu", "2a", 0.1568, 0, 0.423], ["Sn", "2a", 0.088, 0.0164, 0.8944], ["Sn", "2a", 0.3705, 0.5158, 0.8504], ["O", "2a", 0.1454, 0.7584, 0.7073], ["O", "2a", 0.1655, 0.2575, 0.7046], ["O", "2a", 0.2072, 0.549, 0.2992], ["O", "2a", 0.4906, 0.0399, 0.3703], ["H", "2a", 0.3043, 0.5375, 0.2224], ["H", "2a", 0.3983, 0.5303, 0.5099]], "relaxed_in": "r²SCAN+rVV10", "starting_structure": "a guess, made by putting other elements into another crystal's structure, and relaxing or resizing it with learned potentials"}, "values": {"band_gap_eV": 0.49, "gap_type": "indirect, but nearly direct", "least_direct_gap_eV": 0.51, "band_gap_with_spin_orbit_eV": null}, "ground_state": {"method": "r²SCAN+rVV10", "program": "our DFT code", "energy_above_hull_meV_per_atom": 54, "band_gap_eV": 0.0, "band_gap_with_spin_orbit_eV": 0.0, "magnetic_order": "antiferromagnetic", "kind_of_order_is_decided_in_this_method": false}, "notes_on_the_results": {"notes": ["The remaining notes are on the crystal's structure and ground state.", "The magnetic order is undecided, since the lowest states are too close to rank with confidence.", "r²SCAN puts europium's filled 4f states too high, which often closes a gap. In that functional the crystal's electrons nearly fill whole bands, so the real one may well be a semiconductor.", "Spin–orbit coupling takes the ground state's density of states at the Fermi level from 0.42 to 0.65 per eV per atom. So large a change may come from a sharp peak, and is then unreliable.", "r²SCAN+rVV10 can choose the wrong magnetic order in a metal."]}, "run_times": {"this_property": ["Our DFT code, HSE06 single point with band energies, 3 runs (36 atoms, 32 k-points, spin-polarised): from 2.8 min (bands at 8 k-points) to 5.7 min (bands at 9 k-points) on 32 vCPUs (Intel Xeon), summing to 12 min.", "Our DFT code, PBEsol+U single point (36 atoms, 9 k-points, spin-polarised): 33 s on 4 vCPUs (Intel Xeon).", "Our DFT code, HSE06 single point (36 atoms, 32 k-points, spin-polarised): 2.1 min on 32 vCPUs (Intel Xeon).", "Together these used 7.6 vCPU-hours."]}}